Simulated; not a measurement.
{"material": "amorphous SiO₂/largely crystalline HfO₂ with an oxide layer of 75% Dy and 25% Cs", "family": "dipole layers between amorphous silica and largely crystalline hafnia", "design": {"dopant": "Dy", "codopant": "Cs", "share": 25}, "added_cations_1e14_per_cm2": {"Cs": 1.81, "Dy": 5.44}, "method": "Learned potentials made this structure. NEP89 quenched the two films, and PET-MAD relaxed them, and then, with every mass set to 25 u, melted the middle of the stack at 5000 K, held it at 3200 K for 4.5 ps, cooled it to 1400 K in 9 ps and then to 100 K, and relaxed it. r²SCAN in our DFT code at 500 eV (PAW, Γ point, dipole correction) then relaxed it for up to 12 steps, towards 0.12 eV/Å. Atoms tagged 0 stayed where the potentials put them, and those tagged 2 moved as one body. The undoped stacks' and crystalline oxides' values were calculated beforehand in our DFT code, with the same PAW files. A threshold shift is the vacuum step of a blank, which is the same stack with a layer of HfO₂, less this stack's. The learned potential is poor for open 4f shells, so it melted Y in place of Dy, and only the DFT relaxation tells the two apart. There Dy is trivalent, with its 4f electrons held in the core, so their levels are left out of the gap.", "check_against_measurements": "This method missed its check: for six elements, differences between mean shifts were 0.32 V off, where 0.25 was allowed and predicting no change gives 0.44. That supports a large change's direction, and not its size. The other quantities are unchecked. No measured shift was compared for Cs. Measured with Dy alone, in other stacks: about −0.25 V from a 1 nm cap, of which an unknown share reached the interface (Van Elshocht et al., Journal of Vacuum Science and Technology B 27, 209, 2009).", "limits": "There is no silicon channel, gate metal or fixed charge, and the layer was put at the interface by hand. The potentials have no explicit long-range electrostatics. PET-MAD's energies favour large dipoles more than r²SCAN's do, so it probably exaggerates differences between layers. The slab's free faces can set its gap. The melt's height is fixed by an assumed volume for each oxide, which the added thickness mostly repeats.", "note": "This is one small glass. Its step scatters from glass to glass by 0.6 to 1.2 V, depending on the layer, so only the mean of many is a prediction. A state's shares are as our DFT code divides it among the atoms, and another division would give other shares.", "caution": "Some of these results are doubtful; see the notes after them.", "zero_of_the_shifts": "The blank only adds HfO₂ to HfO₂, which should shift nothing, yet its vacuum step lies 0.26 ± 0.05 V from that of the stack with no layer, for an unknown cause. So the zero of these shifts is unsure by about that much, and those from the blank were mostly more negative than the measured ones.", "threshold_shift_of_all_cells_V": {"mean": -0.76, "standard_error": 0.079, "cells": 125, "mean_from_the_stack_with_no_layer": -0.489}, "r2SCAN": {"vacuum_step_hafnia_less_silica_eV": -1.815, "slab_gap_eV": 3.443, "highest_filled_state_shares": {"O": 0.94, "Si": 0.02, "Hf": 0.01, "Cs": 0.0, "Dy": 0.03}, "lowest_empty_state_shares": {"O": 0.42, "Si": 0.0, "Hf": 0.57, "Cs": 0.0, "Dy": 0.01}, "threshold_shift_V": 0.271, "largest_force_left_eV_per_angstrom": 0.101, "dopants": {"Cs": {"effective_coordination_number": 7.7, "oxygen_bond_angstrom": 3.075, "share_of_its_oxygens_on_Si": 0.71, "share_of_its_oxygens_on_Hf": 0.35}, "Dy": {"effective_coordination_number": 4.37, "oxygen_bond_angstrom": 2.187, "share_of_its_oxygens_on_Si": 0.68, "share_of_its_oxygens_on_Hf": 0.36}}, "Si_O_Si_bridges": 40, "oxygens_on_one_Si": 16, "O_O_bonds": 0}, "structure_from_the_learned_potentials": {"cell_angstrom": [10.5, 10.5, 30.0], "elements": "O Si Si Si O O O Si O O O O O O O Si O O Si Si O O Si O O Si O O Si O Si O Si O Si O O O Si O O O O O Si Si O O O Si O O O O Si O O Si O O O O O Si O Si O Si Si Si O O O O O Hf O Hf O O Hf Hf Hf Hf Hf O O O Hf O O O O Hf O Hf O O O O O O O O O O O O O Hf O Hf Hf O Hf Hf O O O O Hf Hf O O O Hf O O Hf O Hf Hf Hf O O O Hf O O O O Hf O O O Cs O O O Dy Dy Dy O Dy Cs O O Dy O Dy O O", "tags": "111010100110101011000100100011101000011111101111011010101000010100111010111121111111212121222221221212221222122122211111211122211122221122122121111111111111111111", "positions_angstrom": [[8.823, 7.102, 17.252], [7.115, 8.439, 10.674], [0.42, 9.628, 12.167], [6.634, 8.382, 7.708], [3.204, 1.119, 14.093], [3.826, 2.789, 9.023], [7.436, 9.682, 11.598], [9.465, 2.589, 8.475], [0.504, 2.255, 8.012], [6.877, 3.621, 14.691], [10.428, 9.104, 10.69], [0.215, 10.23, 7.969], [5.68, 7.788, 11.211], [9.564, 5.928, 6.288], [4.388, 9.899, 12.253], [0.152, 10.073, 6.334], [1.89, 3.549, 10.638], [6.508, 2.427, 10.081], [8.408, 1.641, 6.039], [4.251, 2.934, 7.483], [5.741, 6.997, 7.71], [1.859, 10.346, 12.197], [5.97, 5.375, 7.63], [7.142, 5.053, 6.567], [6.912, 4.251, 11.939], [5.689, 0.572, 6.301], [8.088, 7.968, 7.164], [10.138, 7.206, 8.598], [0.634, 2.504, 10.823], [9.881, 0.097, 12.935], [6.192, 3.934, 10.471], [8.391, 1.663, 7.673], [3.439, 3.061, 10.536], [6.766, 9.087, 9.15], [2.854, 0.858, 6.346], [1.548, 0.157, 5.674], [4.211, 0.313, 5.631], [1.198, 1.097, 10.167], [10.009, 7.576, 10.2], [5.878, 2.005, 12.953], [4.571, 4.156, 10.924], [10.14, 1.936, 14.862], [3.034, 7.629, 11.809], [4.683, 4.481, 7.184], [8.925, 5.908, 16.122], [4.495, 8.206, 12.291], [4.884, 7.743, 13.776], [9.67, 2.668, 10.106], [3.076, 2.492, 6.421], [6.623, 0.504, 17.019], [0.573, 6.652, 11.055], [6.43, 4.784, 9.066], [8.394, 7.413, 10.531], [9.149, 4.119, 8.079], [7.04, 3.088, 13.175], [2.651, 0.53, 7.957], [1.848, 6.01, 13.481], [9.586, 7.378, 7.065], [9.504, 0.503, 5.64], [8.792, 3.213, 5.64], [6.974, 1.133, 5.45], [3.639, 1.692, 11.44], [6.045, 9.573, 6.795], [3.222, 0.561, 12.607], [5.433, 1.809, 7.337], [8.686, 4.574, 6.585], [0.469, 2.408, 12.403], [9.834, 1.692, 13.332], [1.555, 7.063, 12.34], [1.196, 0.878, 8.59], [8.425, 2.299, 12.868], [10.424, 8.464, 6.168], [3.199, 0.182, 18.859], [3.239, 2.663, 18.848], [1.408, 2.643, 20.805], [8.263, 6.507, 19.081], [10.174, 1.248, 22.735], [3.158, 4.05, 20.379], [3.119, 5.348, 18.724], [4.913, 5.168, 20.509], [4.85, 1.402, 19.249], [10.209, 4.142, 20.428], [10.166, 9.422, 20.528], [6.616, 9.177, 20.389], [6.674, 5.027, 24.123], [8.341, 5.122, 20.642], [4.925, 8.979, 24.488], [4.888, 2.63, 20.894], [4.925, 7.611, 23.017], [6.6, 0.086, 18.654], [3.17, 3.776, 22.538], [6.674, 6.494, 22.729], [10.177, 3.776, 22.54], [10.173, 5.025, 24.126], [3.172, 1.247, 22.732], [8.474, 1.428, 19.216], [4.921, 3.73, 24.488], [1.426, 8.975, 24.489], [4.97, 7.909, 20.915], [10.173, 6.495, 22.733], [1.344, 7.222, 17.241], [1.426, 3.729, 24.5], [1.423, 0.918, 24.55], [8.424, 0.922, 24.549], [1.212, 7.948, 20.663], [8.42, 6.173, 24.547], [6.681, 3.774, 22.54], [4.925, 0.92, 24.542], [4.981, 10.428, 20.641], [4.924, 2.361, 23.016], [6.681, 9.024, 22.534], [1.446, 1.349, 19.14], [1.423, 7.61, 23.015], [1.423, 6.172, 24.547], [8.424, 7.612, 23.015], [1.586, 6.628, 19.072], [6.638, 2.648, 19.001], [8.581, 7.906, 20.639], [10.135, 2.78, 18.83], [1.492, 5.156, 20.702], [10.174, 10.272, 24.12], [3.222, 9.289, 20.416], [1.446, 10.438, 20.69], [6.593, 7.825, 18.896], [3.176, 6.496, 22.733], [6.676, 10.276, 24.119], [10.176, 9.025, 22.533], [8.476, 2.619, 20.868], [6.62, 4.054, 20.455], [10.201, 5.732, 19.078], [1.423, 2.363, 23.024], [8.426, 2.365, 23.022], [3.173, 10.272, 24.119], [8.429, 3.73, 24.499], [8.305, 10.441, 20.625], [2.196, 3.834, 15.958], [3.173, 5.024, 24.124], [6.677, 1.246, 22.73], [7.926, 1.522, 17.055], [4.926, 6.172, 24.55], [8.427, 8.979, 24.49], [4.868, 6.563, 18.862], [3.173, 9.024, 22.532], [3.306, 7.908, 19.01], [4.902, 6.504, 16.842], [10.17, 9.524, 15.953], [10.131, 0.153, 18.897], [6.651, 5.242, 18.651], [7.748, 6.325, 15.112], [0.044, 3.242, 16.458], [6.153, 7.684, 15.542], [3.114, 1.904, 16.093], [6.617, 9.761, 16.062], [6.748, 3.633, 16.838], [4.369, 4.761, 13.615], [1.338, 1.444, 17.117], [10.376, 5.471, 15.554], [6.077, 0.775, 11.29], [8.645, 4.477, 16.95], [1.97, 5.971, 15.656], [5.276, 1.528, 16.985], [0.69, 8.287, 13.053]]}, "structure_after_r2SCAN": {"cell_angstrom": [10.5, 10.5, 30.0], "elements": "O Si Si Si O O O Si O O O O O O O Si O O Si Si O O Si O O Si O O Si O Si O Si O Si O O O Si O O O O O Si Si O O O Si O O O O Si O O Si O O O O O Si O Si O Si Si Si O O O O O Hf O Hf O O Hf Hf Hf Hf Hf O O O Hf O O O O Hf O Hf O O O O O O O O O O O O O Hf O Hf Hf O Hf Hf O O O O Hf Hf O O O Hf O O Hf O Hf Hf Hf O O O Hf O O O O Hf O O O Cs O O O Dy Dy Dy O Dy Cs O O Dy O Dy O O", "tags": "111010100110101011000100100011101000011111101111011010101000010100111010111121111111212121222221221212221222122122211111211122211122221122122121111111111111111111", "positions_angstrom": [[8.723, 7.036, 17.041], [7.112, 8.422, 10.666], [0.424, 9.575, 12.128], [6.634, 8.382, 7.708], [3.194, 1.065, 14.039], [3.826, 2.789, 9.023], [7.418, 9.665, 11.592], [9.465, 2.589, 8.475], [0.504, 2.255, 8.012], [6.886, 3.533, 14.58], [10.418, 9.067, 10.66], [0.215, 10.23, 7.969], [5.67, 7.76, 11.162], [9.564, 5.928, 6.288], [4.368, 9.86, 12.179], [0.152, 10.073, 6.334], [1.879, 3.545, 10.634], [6.522, 2.418, 10.037], [8.408, 1.641, 6.039], [4.251, 2.934, 7.483], [5.741, 6.997, 7.71], [1.855, 10.297, 12.148], [5.97, 5.375, 7.63], [7.142, 5.053, 6.567], [6.91, 4.236, 11.896], [5.689, 0.572, 6.301], [8.088, 7.968, 7.164], [10.138, 7.206, 8.598], [0.629, 2.497, 10.814], [9.878, 0.039, 12.883], [6.18, 3.914, 10.443], [8.391, 1.663, 7.673], [3.427, 3.055, 10.529], [6.766, 9.087, 9.15], [2.854, 0.858, 6.346], [1.548, 0.157, 5.674], [4.211, 0.313, 5.631], [1.187, 1.088, 10.166], [9.984, 7.546, 10.185], [5.858, 1.956, 12.827], [4.566, 4.14, 10.918], [10.003, 1.876, 14.794], [3.011, 7.6, 11.699], [4.683, 4.481, 7.184], [8.852, 5.833, 15.917], [4.463, 8.172, 12.21], [4.806, 7.683, 13.697], [9.666, 2.663, 10.102], [3.076, 2.492, 6.421], [6.572, 0.412, 16.841], [0.548, 6.601, 11.006], [6.43, 4.784, 9.066], [8.376, 7.387, 10.521], [9.149, 4.119, 8.079], [7.035, 3.02, 13.06], [2.651, 0.53, 7.957], [1.863, 5.929, 13.356], [9.586, 7.378, 7.065], [9.504, 0.503, 5.64], [8.792, 3.213, 5.64], [6.974, 1.133, 5.45], [3.614, 1.663, 11.397], [6.045, 9.573, 6.795], [3.213, 0.522, 12.549], [5.433, 1.809, 7.337], [8.686, 4.574, 6.585], [0.464, 2.371, 12.394], [9.788, 1.634, 13.252], [1.555, 7.013, 12.253], [1.196, 0.878, 8.59], [8.401, 2.221, 12.721], [10.424, 8.464, 6.168], [3.125, 0.073, 18.669], [3.178, 2.551, 18.613], [1.338, 2.523, 20.602], [8.174, 6.386, 18.855], [10.088, 1.138, 22.528], [3.068, 3.931, 20.166], [3.019, 5.234, 18.521], [4.813, 5.062, 20.313], [4.782, 1.288, 19.059], [10.114, 4.038, 20.232], [10.084, 9.3, 20.329], [6.546, 9.058, 20.178], [6.588, 4.917, 23.916], [8.247, 5.02, 20.438], [4.839, 8.869, 24.281], [4.788, 2.522, 20.693], [4.839, 7.501, 22.811], [6.553, -0.026, 18.47], [3.083, 3.667, 22.331], [6.587, 6.385, 22.522], [10.091, 3.666, 22.334], [10.087, 4.916, 23.919], [3.085, 1.138, 22.525], [8.4, 1.315, 19.039], [4.835, 3.62, 24.281], [1.34, 8.866, 24.282], [4.894, 7.804, 20.712], [10.086, 6.386, 22.526], [1.223, 7.15, 17.094], [1.34, 3.619, 24.293], [1.337, 0.809, 24.343], [8.337, 0.812, 24.342], [1.132, 7.827, 20.488], [8.334, 6.064, 24.34], [6.594, 3.665, 22.333], [4.838, 0.81, 24.335], [4.916, 10.314, 20.438], [4.838, 2.251, 22.81], [6.595, 8.914, 22.328], [1.361, 1.222, 18.954], [1.337, 7.501, 22.808], [1.336, 6.062, 24.34], [8.338, 7.503, 22.808], [1.499, 6.521, 18.897], [6.564, 2.534, 18.84], [8.495, 7.792, 20.41], [10.05, 2.678, 18.646], [1.406, 5.034, 20.513], [10.088, 10.163, 23.914], [3.154, 9.18, 20.214], [1.364, 10.31, 20.49], [6.498, 7.712, 18.681], [3.089, 6.386, 22.526], [6.59, 10.166, 23.912], [10.09, 8.915, 22.327], [8.403, 2.516, 20.679], [6.526, 3.955, 20.262], [10.116, 5.612, 18.88], [1.337, 2.254, 22.817], [8.34, 2.255, 22.815], [3.087, 10.162, 23.912], [8.343, 3.62, 24.292], [8.232, 10.33, 20.451], [2.103, 3.775, 15.86], [3.086, 4.915, 23.917], [6.591, 1.137, 22.523], [7.858, 1.444, 16.899], [4.839, 6.063, 24.343], [8.341, 8.869, 24.284], [4.778, 6.444, 18.658], [3.087, 8.914, 22.326], [3.224, 7.795, 18.821], [4.82, 6.378, 16.644], [10.089, 9.449, 15.78], [10.051, 0.045, 18.712], [6.548, 5.127, 18.46], [7.692, 6.237, 14.888], [-0.031, 3.19, 16.342], [6.121, 7.596, 15.402], [3.048, 1.866, 16.022], [6.594, 9.674, 15.881], [6.692, 3.52, 16.688], [4.36, 4.662, 13.617], [1.247, 1.351, 16.949], [10.31, 5.39, 15.374], [6.035, 0.718, 11.163], [8.566, 4.438, 16.803], [1.9, 5.896, 15.516], [5.222, 1.416, 16.826], [0.705, 8.228, 13.006]]}, "notes_on_the_results": {"known_limit": "Where our DFT code holds a lanthanide's 4f shell in the core, it uses pslibrary's PAW files with an added f projector. That projector was set by agreement with VASP, so a repeat in VASP isn't wholly independent. "}, "run_times": ["melt and quench of 2 cells with the learned potential PET-MAD, 64 runs (162 atoms): 1,912 to 5,877 s each on 4 vCPUs (AMD EPYC, Intel Xeon).", "r²SCAN relaxation in our DFT code, 126 runs (162 atoms): 134 to 1,678 s each on 16 vCPUs (AMD EPYC, Intel Xeon).", "HSE06 single point in our DFT code, 4 runs (162 atoms): 499 to 772 s each on 16 vCPUs (AMD EPYC)."]}